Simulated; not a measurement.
{"formula": "K2ThF6", "space_group": "P-62m", "property": "electric field gradients and quadrupole couplings", "method": {"name": "r²SCAN", "program": "dft", "known_error": "In our tests on 74 crystals, 83 quadrupole couplings of various elements lay typically 10% from the measured ones, and within 25% four times in five, though small ones can be far off."}, "notes": ["The gradients are for atoms at rest. Vzz is the tensor's principal value of largest size. A coupling is the size of eQVzz/h, for the isotope's tabulated quadrupole moment Q (Stone, IAEA, INDC(NDS)-0833, 2021). A site's number counts its element's sites in the structure's order.", "Spin–orbit coupling is left out, which can move the gradients at and beside Th. In our tests it moved some heavy elements' by next to nothing, and Bi's in Bi₂Se₃ by over half.", "We haven't compared a gradient at Th with measurement, so the known error doesn't cover it.", "The remaining notes are on the crystal's structure and ground state.", "The gap of a halide in r²SCAN is typically 25 to 35% too narrow, by our tests."], "caution": "The crystal's structure or ground state is in some doubt; see the notes after the results.", "structure": {"cell": {"a": 6.56, "c": 3.819}, "sites": [["K", "2c", "1/3", "2/3", 0], ["Th", "1b", 0, 0, 0.5], ["F", "3f", 0.2298, 0, 0], ["F", "3g", 0.6506, 0, 0.5]], "relaxed_in": "r²SCAN", "starting_structure": "a calculated one from the Materials Project"}, "values": {"sites": {"K": {"Vzz_1e21_V_per_m2": 2.04, "asymmetry": 0.0, "Vzz_axis": "along c", "isotope": "39K", "quadrupole_coupling_size_MHz": 2.97, "highest_NQR_line_MHz": 1.48}, "Th": {"Vzz_1e21_V_per_m2": -6.94, "asymmetry": 0.0, "isotope": "229Th", "quadrupole_coupling_size_MHz": 522, "highest_NQR_line_MHz": 156}, "F1": {"Vzz_1e21_V_per_m2": -4.29, "asymmetry": 0.44}, "F2": {"Vzz_1e21_V_per_m2": 2.62, "asymmetry": 0.79}}}, "ground_state": {"method": "r²SCAN", "program": "dft", "energy_above_hull_meV_per_atom": 0, "magnetic_order": "none"}, "notes_on_the_results": {"notes": ["The remaining notes are on the crystal's structure and ground state.", "Learned potentials relaxed some other structures of this formula and put them higher, and DFT didn't calculate them, so one may still be lower."]}, "run_times": {"this_property": ["r²SCAN single point with electric field gradients (9 atoms, 360 k-points): 15 s on 4 vCPUs (AMD EPYC)."]}}